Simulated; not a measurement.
{"material": "amorphous La₄₆Hf₃₇Zr₁₇ oxide", "nominal_atomic_percent": {"Hf": 13.36, "La": 16.61, "O": 63.9, "Zr": 6.14}, "how_its_cells_were_made": "The learned potential PET-MAD-S 1.6 cooled 6 melts of about 97 atoms (starting temperature 3900 to 4500 K) at 86 to 99 K/ps, with its pressure corrected to DFT's, to 45% of their starting temperature, and then to 300 K in a few ps. VASP, in r²SCAN+rVV10 without spin, then relaxed each glass's atoms and volume at 0 K. Springs kept the hot anions from pairing. So fast a quench leaves more disorder than a real glass has, and the composition may really crystallise or unmix.", "cell": "Number 1 of 6. One cell's values scatter about the glass's.", "atoms_in_the_cell": {"Hf": 13, "La": 16, "O": 62, "Zr": 6}, "structure": {"method": "A learned potential's quench, last relaxed in r²SCAN+rVV10 by our DFT code.", "cubic_cell_side_angstrom": 11.102, "positions_angstrom": {"Hf": [[7.39, 10.95, 4.59], [2.03, 8.46, 4.09], [7.04, 2.96, 3.52], [9.52, 3.16, 10.39], [10.19, 9.42, 4.71], [7.31, 4.51, 6.65], [3.09, 6.02, 1.02], [7.86, 7.61, 3.88], [4.27, 2.87, 1.87], [2.51, 4.93, 7.61], [10.4, 2.85, 5.13], [1.0, 2.35, 8.42], [6.21, 5.8, 1.84]], "La": [[2.17, 4.77, 4.0], [9.83, 0.96, 2.35], [2.43, 0.76, 4.25], [7.7, 1.38, 8.03], [5.16, 6.72, 5.69], [4.92, 9.27, 2.09], [8.62, 8.97, 0.57], [1.35, 9.06, 0.9], [3.63, 0.39, 9.82], [1.55, 9.03, 7.4], [4.72, 7.87, 9.61], [10.45, 6.16, 6.15], [9.94, 5.54, 2.19], [0.15, 6.42, 9.94], [5.2, 3.84, 9.49], [8.12, 8.61, 7.65]], "O": [[2.89, 9.97, 2.87], [1.09, 0.35, 8.09], [7.73, 6.33, 5.71], [6.11, 4.22, 5.05], [0.45, 3.88, 9.82], [8.07, 9.01, 5.31], [8.97, 3.47, 6.49], [0.34, 1.6, 4.03], [2.6, 7.27, 2.52], [6.31, 5.31, 10.97], [9.04, 2.79, 3.69], [8.51, 9.55, 3.01], [3.53, 8.61, 5.55], [5.86, 7.2, 3.49], [10.96, 4.54, 4.31], [7.94, 3.68, 9.2], [7.64, 4.9, 2.95], [10.56, 7.52, 0.74], [3.84, 5.74, 8.77], [0.67, 3.58, 6.84], [0.47, 9.12, 9.53], [4.1, 0.74, 6.19], [2.94, 3.06, 8.41], [1.4, 6.8, 5.01], [7.37, 0.97, 2.73], [4.9, 2.26, 3.66], [7.3, 7.82, 9.88], [10.37, 8.51, 6.54], [4.84, 7.15, 0.87], [0.31, 9.16, 3.09], [7.82, 7.14, 1.78], [5.61, 10.04, 4.4], [4.53, 1.14, 0.9], [8.91, 10.41, 9.06], [3.62, 9.62, 11.05], [2.33, 7.11, 10.69], [9.43, 0.18, 4.95], [1.47, 1.46, 10.44], [1.21, 6.44, 7.78], [6.83, 10.7, 6.82], [5.96, 1.4, 9.73], [4.34, 4.93, 2.47], [9.78, 7.19, 4.03], [2.84, 2.87, 5.14], [10.59, 10.63, 0.53], [3.58, 5.11, 6.01], [1.12, 9.96, 5.31], [5.93, 3.07, 7.38], [3.38, 3.96, 0.2], [2.31, 2.49, 2.27], [6.49, 5.63, 8.12], [10.56, 2.97, 1.13], [6.87, 1.73, 5.25], [9.33, 6.46, 8.39], [6.6, 10.23, 0.67], [1.26, 5.08, 1.46], [9.32, 5.14, 10.96], [8.52, 1.59, 0.1], [5.75, 8.25, 7.3], [6.29, 3.1, 1.51], [3.76, 9.77, 8.22], [10.11, 1.84, 8.91]], "Zr": [[6.62, 1.1, 0.61], [10.72, 10.95, 9.63], [4.76, 2.61, 5.71], [7.82, 5.86, 9.68], [4.92, 9.98, 6.43], [1.4, 3.15, 0.58]]}}, "density": {"method": "The volume that VASP's r²SCAN+rVV10 gave after the learned potential's quench.", "known_error": "It was 4% from the measured density (root mean square) in 45 oxide glasses and dense films.", "g_per_cm3": 7.38}, "thermal_conductivity": {"method": "Calculated by the harmonic theory of Allen and Feldman, in r²SCAN+rVV10 without spin, by our plane-wave PAW DFT code. That relaxed the cell's atoms again at its volume, to 0.003 eV/Å, and found its force constants by perturbation theory, at 500 eV and Γ. They were interpolated to 4×4×4 wavevectors, with the long-ranged forces of the Born charges. A mode's diffusivity sums its couplings to the others by the heat flux, and we gave that sum's delta function a Gaussian's standard deviation of 0.99 meV, which is four spacings of the lower half of the modes. The modes have Bose–Einstein statistics, and the structure is frozen at every temperature. Anharmonicity, the long free paths of sound waves, any electrons' heat and a film's interfaces are left out.", "known_error": "It usually reads low, and it failed its check on films. For about 55 bulk oxide glasses at room temperature, it gave a median 0.8 of the measured value, and 0.65 to 1.1 for eight in ten. About a quarter of those were measured as diffusivities, which we multiplied by our own heat capacities. For 19 oxide and nitride films the median was 0.8 too, but that range was 0.5 to 1.6, and it predicted the changes between one laboratory's films no better than assuming none. In–Zn and In–Ga–Zn oxides read 0.45 to 0.75, and no oxide of Hf or Zr could be checked. Other temperatures are nearly unchecked, and the cold values can be much lower still, as Si₃N₄'s was at 100 K.", "cautions": ["Some of these results are doubtful; see the notes after them."], "at_300_k_w_per_m_k": 0.779, "along_x_y_and_z_at_300_k_w_per_m_k": [0.816, 0.786, 0.733], "by_temperature_w_per_m_k": {"100 K": 0.415, "150 K": 0.559, "200 K": 0.661, "250 K": 0.731, "300 K": 0.779, "400 K": 0.836, "500 K": 0.867, "600 K": 0.885}, "notes_on_the_results": {"cautions": ["In this cell, some interpolated modes away from Γ are imaginary, and are left out."]}}, "dielectric_response": {"method": "Perturbation theory in r²SCAN+rVV10 by our DFT code, on a shifted 2×2×2 mesh, with the ions' part from the harmonic modes at Γ. One soft mode can dominate that part in a cell.", "known_error": "These weren't themselves checked against measurements. In 356 oxide cells both constants were a median 2% above those of a method in VASP, whose static constant erred by about 25% against measured oxides. That one was 1.6 to 1.8 times too high for five of nine films with much La or Zr, and only 0.4 to 0.6 of the four highest measured constants, those of Nb₂O₅, SrTa₂O₆, LaLuO₃ and a bismuth borate.", "electronic_dielectric_constant": 4.39, "static_dielectric_constant": 34.6, "mean_born_charges_e": {"Hf": 4.77, "La": 4.26, "O": -2.58, "Zr": 5.0}}, "run_times": ["r²SCAN+rVV10 relaxation, perturbation theory with a field and Allen–Feldman sums in our DFT code (97 atoms): 710 s on 16 vCPUs (AMD EPYC)."]}